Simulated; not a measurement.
{"formula": "BaSrPI", "space_group": "R3m", "property": "refractive index and optical absorption", "method": {"name": "r²SCAN+rVV10 by independent particles, moved to HSE06's gap, without excitons, local fields, phonons or spin–orbit coupling", "program": "dft", "known_error": "In our tests on 54 crystals with direct gaps over 1.2 eV, it missed the refractive index measured below the gap by 3% on average, while Abbe numbers were about a quarter too high, and absorption near the edge was often only half the measured."}, "notes": ["If p, d or f levels of I form a band edge, spin–orbit coupling mixes them, which can brighten a weak or forbidden transition, though not one that parity forbids, and can shrink the spread between polarisations.", "The onsets share the error of HSE06's gap. In our tests on 150 semiconductors to which it gave 1 to 4 eV, HSE06 missed the measured gap by 0.3 eV on average, and was up to about 1 eV too narrow in ionic ones.", "Coordinates of k are in the reciprocal axes of the conventional cell.", "The remaining notes are on the crystal's structure and ground state.", "The gap in r²SCAN+rVV10 is typically 20 to 30% too narrow, by our tests."], "values": {"refractive_index_at_long_wavelengths": 2.32, "electronic_permittivity": 5.41, "refractive_index_at_589_nm": 2.68, "refractive_index_at_589_nm_by_polarisation": {"across c": 2.72, "along c": 2.61}, "birefringence_at_long_wavelengths": 0.004, "birefringence_at_589_nm": 0.105, "abbe_number": null, "onset_of_direct_absorption_at_1_per_μm_eV": 2.16, "onset_above_band_gap_eV": 0.03, "onset_of_direct_absorption_at_10_per_μm_eV": 2.71, "direct_absorption_at_589_nm_per_μm": 0, "efficiency_of_an_ideal_solar_cell_0.5_μm_thick_by_direct_absorption_percent": 19.0}, "structure": {"cell": {"a": 4.612, "c": 24.058}, "sites": [["Ba", "3a", 0, 0, 0], ["Sr", "3a", 0, 0, 0.4655], ["P", "3a", 0, 0, 0.7367], ["I", "3a", 0, 0, 0.2278]], "relaxed_in": "r²SCAN+rVV10", "starting_structure": "a calculated one from the Open Quantum Materials Database"}, "ground_state": {"method": "r²SCAN+rVV10", "program": "dft", "energy_above_hull_meV_per_atom": 6, "magnetic_order": "none"}, "notes_on_the_results": {"notes": ["Every transition is moved up by 0.46 eV, which makes the least direct gap 2.14 eV, as in HSE06. That is also its band gap, to within 0.02 eV.", "The transition across r²SCAN+rVV10's least direct gap, at the zone-boundary point k = (0, 0.5, 1), is weak: its Kane energy 2|p|²/m is 0.43 eV, as a mean over polarisations (0.65 across c and 0.00 along c). The first transition at that point whose mean Kane energy is 1 eV or more lies 2.53 eV higher.", "Some polarisation reaches 1 per μm at 2.14 eV, and at 2.25 eV all of them do, a spread of 0.10 eV. By axis, it is first reached at 2.14 eV across c and 2.25 eV along c.", "Up to 9 eV, the mean ε₂, smoothed by 0.1 eV, has 7 peaks, of which the lowest in energy and the most prominent are 4.2 at 3.4 eV, 5.4 at 4.1 eV, 6.3 at 5.5 eV and 6.2 at 7.0 eV.", "The mean index rises by 0.1900 from 656 to 486 nm, for an Abbe number of 8.9, which doesn't count, since the crystal absorbs at or near those wavelengths.", "Sunlight (AM1.5G) offers 12.0 mA/cm² above the band gap of 2.13 eV, of which a film 500 nm thick on a mirror, with no reflection at its front, absorbs 11.3. With only the radiative loss of a perfect absorber with that gap, a film's efficiency would be 19.0%."]}, "run_times": {"this_property": ["HSE06 single point with band energies (4 atoms, 64 k-points, bands at 3 k-points): 15 s on 16 vCPUs (Intel Xeon).", "r²SCAN+rVV10 single point with independent-particle optics (4 atoms, 108 k-points, 57 bands, k·p interpolation between the k-points): 18 s on 4 vCPUs (AMD EPYC).", "r²SCAN+rVV10 single point with independent-particle optics (4 atoms, 108 k-points, 1 k-point for the optics, 20 empty bands): 16 s on 4 vCPUs (AMD EPYC).", "Together these used 6.3 vCPU-minutes."]}}